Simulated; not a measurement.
{"formula": "Ti6Pd5Au", "space_group": "Cmmm", "property": "Mössbauer parameters", "of": {"nucleus": "197Au"}, "method": {"name": "r²SCAN", "program": "dft", "known_error": "Those of linear gold(I) were 11 to 38% too small, and those of square-planar gold(III) up to 1.9 mm/s off, most of all where the measured one is near zero. These runs use the DFT code's usual PAW data, as the ground state did."}, "notes": ["The hyperfine field rests on the calculated magnetic order, leaves out its orbital and dipolar parts, which can be as large, and isn't given as a value. It has hardly been tested at this nucleus, and may be several times off.", "Spin–orbit coupling is left out, which can move the gradients at and beside Au. In our tests it moved some heavy elements' by next to nothing, and Bi's in Bi₂Se₃ by over half.", "The gradients are those of the magnetic state, whose order, uneven filling of the orbitals or slight distortion can give a site a gradient or an asymmetry that the structure's symmetry forbids.", "The line was fitted to shifts from −1.47 to +2.45 mm/s, so one outside that range may be further off.", "The remaining notes are on the crystal's structure and ground state.", "r²SCAN can give a metal moments that are too large, or that the real one lacks, and can choose the wrong order."], "structure": {"cell": {"a": 4.003, "b": 12.021, "c": 7.803}, "sites": [["Ti", "4k", 0, 0, 0.2449], ["Ti", "8n", 0, 0.3324, 0.2479], ["Pd", "2b", 0.5, 0, 0], ["Pd", "4i", 0, 0.1667, 0], ["Pd", "4j", 0, 0.1678, 0.5], ["Au", "2c", 0.5, 0, 0.5]], "relaxed_in": "r²SCAN", "starting_structure": "a calculated one from the Alexandria database"}, "values": {"sites": {"Au": {"isomer_shift_mm_per_s": null, "quadrupole_splitting_mm_per_s": -1.35, "Vzz_1e21_V_per_m2": -12.8, "asymmetry": 0.02, "Vzz_axis": "along c", "contact_hyperfine_field_T": null}}}, "ground_state": {"method": "r²SCAN", "program": "dft", "energy_above_hull_meV_per_atom": 22, "magnetic_order": "antiferromagnetic"}, "notes_on_the_results": {"notes": ["The parameters are for atoms at rest. Velocities are for the γ ray of 77.3 keV. The splitting has the sign of eQVzz, for the ground level's tabulated quadrupole moment Q of +547 mb (Stone, IAEA, INDC(NDS)-0833, 2021).", "At Au the isomer shift comes out as +4.95 mm/s.", "At Au the calculation gives a contact hyperfine field of zero.", "By Löwdin's projections in the DFT code, Au's d orbitals hold 9.53 electrons, and dxy + dx²−y² − (dxz + dyz)/2 − dz² is +0.03, with z along the axis of Vzz. These counts move charge from anions to cations, so they compare only between sites with like neighbours, and to about 0.03 electron. A positive imbalance makes Vzz more positive, but uneven p orbitals, which aren't counted, often outweigh it.", "The isomer shift is against a source in Pt, from the density at the nucleus by a straight line that is fitted to the measured shifts of 12 sites. It misses those by nearly a fifth of their range, so the shift isn't given as a value."]}, "run_times": {"this_property": ["r²SCAN single point with electric field gradients (12 atoms, 1,120 k-points, spin-polarised): 93 s on 16 vCPUs (Intel Xeon).", "r²SCAN single point with electric field gradients on a coarser k-mesh as a check (12 atoms, 480 k-points, spin-polarised): 2.4 min on 4 vCPUs (Intel Xeon).", "r²SCAN single point (12 atoms, 480 k-points, spin-polarised): 83 s on 16 vCPUs (AMD EPYC).", "Together these used 56 vCPU-minutes."]}}